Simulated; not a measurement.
{"formula": "Hf2ZrZn9", "space_group": "R-3m", "property": "plasma frequency and Fermi velocity", "method": {"name": "r²SCAN", "program": "The DFT code and BoltzTraP2 26.3.1", "known_error": "In our tests on 28 metals, its plasma frequencies missed the measured ones by 13% in the median and were mostly too high, most of all in the magnets Fe and FeSn, at 1.7 and 2.6 times the measured."}, "notes": ["BoltzTraP2 interpolated the bands from 826 irreducible k-points. The sums over the Fermi surface are at 300 K, without spin–orbit coupling. The plasma frequency is Drude's, unscreened. All electrons are taken to have one mean free path λ, which isn't calculated. Correlations that make electrons heavier are left out.", "These are the figures of the magnetic order that is given, and can change much with that order."], "caution": "The crystal's structure or ground state is in some doubt; see the notes after the results.", "values": {"plasma_frequency_eV": 3.95, "rms_fermi_velocity_1e5_m_per_s": 4.42, "resistivity_times_mean_free_path_1e-16_ohm_m2": 15.3, "lowest_plasma_frequency_eV": 3.69, "highest_plasma_frequency_eV": 4.08, "resistivity_times_mean_free_path_along_best_axis_1e-16_ohm_m2": 14.4, "resistivity_times_mean_free_path_along_worst_axis_1e-16_ohm_m2": 17.3, "spin_polarisation_of_current_percent": -8}, "structure": {"cell": {"a": 5.168, "c": 24.39}, "sites": [["Hf", "6c", 0, 0, 0.1412], ["Zr", "3a", 0, 0, 0], ["Zn", "3b", 0, 0, 0.5], ["Zn", "6c", 0, 0, 0.3348], ["Zn", "18h", 0.163, 0.837, 0.249]], "relaxed_in": "r²SCAN", "starting_structure": "a calculated one from the Alexandria database"}, "ground_state": {"method": "r²SCAN", "program": "dft", "energy_above_hull_meV_per_atom": 5, "magnetic_order": "ferromagnetic"}, "notes_on_the_results": {"notes": ["The plasma frequency is 4.08 eV in the ab plane and 3.69 along c, with a root mean square of 3.95.", "The resistivity times λ is 14.4 × 10⁻¹⁶ Ω m² in the ab plane and 17.3 along c, with a harmonic mean of 15.3.", "The mean plasma frequency is 2.68 eV for the majority spin and 2.90 eV for the minority spin, which add in squares. In these sums the two spins have 0.15 and 0.33 states per eV and atom, with root-mean-square velocities of 5.35 and 3.92 × 10⁵ m/s. With one relaxation time, the current's spin polarisation is 8%, in favour of the minority spin.", "The remaining notes are on the crystal's structure and ground state.", "DFT often gives a metal weak moments that the real one lacks, so this one's may not be real."]}, "run_times": {"this_property": ["r²SCAN single point with band energies, 7 runs (12 atoms, 512 k-points, spin-polarised): from 20 s (bands at 58 k-points) to 85 s (bands at 826 k-points) on 16 vCPUs (AMD EPYC), summing to 5.5 min.", "BoltzTraP2, band interpolation and Boltzmann transport, 4 runs (12 atoms): from 5 s (12 bands, 58 irreducible k-points) to 9 s (13 bands, 826 irreducible k-points) on 4 vCPUs (Intel Xeon), summing to 27 s.", "Together these used 90 vCPU-minutes."]}}